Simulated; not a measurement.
{"formula": "C13H9ClCu2N4", "space_group": "P-1", "property": "band gap under pressure", "method": {"name": "r²SCAN+rVV10, from cells of slightly less and more volume with the shape and atoms relaxed, at 0 K", "program": "dft", "known_error": "In our tests of r²SCAN on nine mostly stiff crystals without moments, the gap's dE/d ln V was on average 1.0 eV from the measured one and its dE/dP 7 meV per GPa, though a soft crystal's error per GPa can be many times that."}, "notes": ["The remaining notes are on the crystal's structure and ground state.", "r²SCAN binds monovalent Cu in halides too weakly against divalent Cu and the metal, by 0.3 to 0.5 eV for each Cu atom in our tests against measurement. So it makes the real CuCl, CuBr and CuI unstable, and halides with less Cu too stable.", "r²SCAN+rVV10 puts Cu's and Ag's filled d levels too high, so such a compound's gap is typically 0.6 to 1.1 eV too narrow, and can close."], "caution": "Some of these results are doubtful; see the notes after them.", "structure": {"cell": {"a": 8.542, "b": 9.174, "c": 9.701, "alpha": 62.84, "beta": 73.49, "gamma": 65.86}, "sites": [["Cu", "2i", 0.2274, 0.1952, 0.0833], ["Cu", "2i", 0.2369, 0.0205, 0.4602], ["C", "2i", 0.1275, 0.2479, 0.6659], ["C", "2i", 0.131, 0.201, 0.8222], ["C", "2i", 0.1785, 0.6027, 0.8651], ["C", "2i", 0.1868, 0.7191, 0.7119], ["C", "2i", 0.2552, 0.483, 0.1352], ["C", "2i", 0.2563, 0.3569, 0.3904], ["C", "2i", 0.2562, 0.3088, 0.5556], ["C", "2i", 0.258, 0.6024, 0.9731], ["C", "2i", 0.2785, 0.5026, 0.262], ["C", "2i", 0.341, 0.7261, 0.9173], ["C", "2i", 0.3445, 0.8374, 0.7626], ["C", "2i", 0.3796, 0.2679, 0.769], ["C", "2i", 0.3854, 0.3171, 0.6107], ["N", "2i", 0.2259, 0.3306, 0.186], ["N", "2i", 0.2259, 0.254, 0.3428], ["N", "2i", 0.2539, 0.212, 0.8752], ["N", "2i", 0.2681, 0.8364, 0.6591], ["H", "2i", 0.0248, 0.2365, 0.631], ["H", "2i", 0.0325, 0.1533, 0.9097], ["H", "2i", 0.1101, 0.5124, 0.8998], ["H", "2i", 0.1241, 0.7224, 0.6271], ["H", "2i", 0.2935, 0.6135, 0.2628], ["H", "2i", 0.4063, 0.7338, 0.9934], ["H", "2i", 0.4115, 0.9312, 0.7174], ["H", "2i", 0.4793, 0.2717, 0.8141], ["H", "2i", 0.4925, 0.3564, 0.5318], ["Cl", "2i", 0.1862, 0.9405, 0.2783]], "relaxed_in": "r²SCAN+rVV10", "starting_structure": "a measured one from the Crystallography Open Database"}, "values": {"gap_slope_with_pressure_meV_per_GPa": null, "gap_slope_with_log_volume_eV": null, "least_direct_gap_slope_with_log_volume_eV": null, "hydrostatic_bulk_modulus_GPa": null}, "ground_state": {"method": "r²SCAN+rVV10", "program": "dft", "energy_above_hull_meV_per_atom": 244, "band_gap_eV": 1.57, "magnetic_order": "none"}, "notes_on_the_results": {"notes": ["Under pressure the cell's shape doesn't follow smoothly, so the numbers that follow may be far off, and don't count as results. With 2% less and more volume (steps of 0.02 in ln V), and the shape and atoms relaxed, the pressure changes by +0.28 and −0.24 GPa, which is a bulk modulus of 13.1 GPa. Each 1% of volume changes a by 0.41%, b by 0.62% and c by 0.18%, and the angles too. The r²SCAN+rVV10 gap changes by +4 meV when squeezed and by −4 meV when stretched, so dE/d ln V is −0.21 eV and dE/dP is 16.3 meV per GPa. The least direct gap changes by +6 meV when squeezed and by −6 meV when stretched, so its dE/d ln V is −0.31 eV and its dE/dP is 23.6 meV per GPa.", "Its elastic constants didn't settle whether the structure is mechanically stable, and these results are for it with its symmetry kept.", "The remaining notes are on the crystal's structure and ground state.", "Its volume ends 6% smaller than in the measured structure from which it began. The calculation leaves out thermal and zero-point expansion."]}, "run_times": {"this_property": ["r²SCAN+rVV10 relaxation in a fixed cell, 11 runs (58 atoms, 64 k-points): from 35 s (1 step) to 2.4 min (11 steps) on 16 vCPUs (AMD EPYC), summing to 17 min.", "r²SCAN+rVV10 single point with band energies, 3 runs (58 atoms, 3×3×3 k-mesh, bands at 64 k-points): 21 to 33 s each on 16 vCPUs (AMD EPYC), summing to 86 s.", "Together these used 4.9 vCPU-hours."]}}